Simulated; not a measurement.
{"formula": "ZrPd", "space_group": "Cmcm", "property": "relaxed structure and ground state", "method": {"name": "PBE", "program": "dft", "in_general": "The crystal is relaxed with density functional theory in a plane-wave PAW code, using PBE, a GGA functional, with spin. DFT starts from a learned potential's guess (PET-MAD or PET-OMat) where that lies near the starting structure, and from the starting structure too where the guess goes far. A few collinear magnetic orders are tried wherever a moment survives, and the relaxation keeps the starting symmetry unless such an order lowers it. All this is at 0 K, for perfectly ordered crystals, without zero-point energy, spin–orbit coupling, a Hubbard U or long-range dispersion forces."}, "structure": {"cell": {"a": 3.372, "b": 10.42, "c": 4.383}, "sites": [["Zr", "4c", 0, 0.1418, 0.25], ["Pd", "4c", 0, 0.4115, 0.25]], "relaxed_in": "PBE", "starting_structure": "a calculated one from the Materials Project", "before_relaxation": {"space_group": "Cmcm", "cell": {"a": 3.377, "b": 10.417, "c": 4.333}, "sites": [["Zr", "4c", 0, 0.1408, 0.25], ["Pd", "4c", 0, 0.4108, 0.25]]}}, "values": {"volume_Å3_per_atom": 19.25, "density_g_per_cm3": 8.52, "formation_energy_eV_per_atom": -0.659, "band_gap_eV": 0.0, "magnetic_order": "none"}, "notes_on_the_results": {"notes": ["Relaxed ZrPd: space group Cmcm, 4 atoms in the primitive cell, 19.25 Å³ per atom, 8.52 g/cm³", "Neighbours: Zr has 7 Pd (1 at 2.81, 4 at 2.82 and 2 at 2.93 Å) and 6 Zr (2 at 3.37 and 4 at 3.57 Å). Pd has 7 Zr (1 at 2.81, 4 at 2.82 and 2 at 2.93 Å) and 2 Pd at 2.86 Å.", "Formation energy: −0.659 eV per atom, from hcp Zr (space group P6_3/mmc) and fcc Pd (space group Fm-3m).", "Magnetism: no moments. No lower state came from starting with parallel or opposed spins.", "Band gap (PBE): none, so it is a metal. The density of states at the Fermi level, averaged over about 0.1 eV, is 0.71 per eV per atom."]}, "run_times": {"this_calculation": ["PBE single point, 11 runs: from 4 s (4 atoms, 480 k-points, light settings) to 20 s (8 atoms, 240 k-points, spin-polarised, light settings) on 4 vCPUs, summing to 1.7 min.", "PBE relaxation (4 atoms, 480 k-points, 6 steps): 10 s on 4 vCPUs (AMD EPYC).", "PBE relaxation (4 atoms, 3,000 k-points, 6 steps): 9 s on 16 vCPUs (AMD EPYC).", "PBE single point with band energies (4 atoms, 576 k-points, bands at 446 k-points): 23 s on 4 vCPUs (Intel Xeon).", "Together these used 11 vCPU-minutes."]}}